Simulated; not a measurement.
{"step": "HfF* + H* → Hf* + HF*", "face": "HfSi(210)", "about": "Part of a network of reactions for the thermal atomic layer deposition of HfSi on itself. The slab was cut from the crystal at rev-vdW-DF2's lattice (a = 6.878, b = 3.778, c = 5.234 Å), and is 6.0 Å thick, with its lowest 42% of atoms held and Si outermost. In rev-vdW-DF2 it had the lowest surface energy of 39 endings of 9 low-index faces that aren't polar, each in its smallest cell, at chemical potentials midway between those of the film's equilibria with its two neighbouring solids. In rev-vdW-DF2's tests of this slab with Cl, CO and an adatom, a finer k-mesh than the energies' moved an energy of adsorption by up to 0.004 eV (0.2%), a wider cell (where the site was the same) by 0.009 eV (0.5%), and more held layers by 0.07 eV (4.1%), where the percentages are of those energies' mean size.", "method": "Plane-wave PAW DFT in our DFT code. rev-vdW-DF2 made the structures and vibrations, from starts that learned potentials proposed, and r²SCAN+rVV10, optB88-vdW and RPBE are single points on those structures. optB88-vdW is close kin to rev-vdW-DF2, so their agreement shows little, and RPBE has no dispersion, so it binds large fragments too weakly. A star marks what is adsorbed. Each fragment is alone in its cell on a clean face, where a film that grows is crowded and rough. Energies are electronic, with no zero-point energy unless they say so. The slab is Hf24Si24, with its lowest 20 atoms held, in a cell of 1.07 nm² by 22.5 Å, with a dipole correction. Its k-mesh is 2×2 shifted for structures and 3×3 for energies, which are extrapolated from a Gaussian smearing of 0.2 eV. Each energy had a search for lower electronic states. rev-vdW-DF2's also tested for a magnet, and the other methods have spin only where it found one. Wavenumbers are with the slab held still, so by the reduced mass the stretch of a bond to one of its atoms is too low, by up to about half where that atom is much the lighter. Reactants and products are each at their lowest found, and apart, from runs that aren't among those timed here. Atoms count as bonded within 1.22 times the sum of their covalent radii plus 0.1 Å, and hollows of different stacking aren't told apart.", "search": "The learned potential PET-MAD began 18 scans and 40 guesses with the bonds half made, and refined the lowest, which it also tried at 24 other places. Another learned potential climbed from 32 copies of the lowest tops. DFT tried 3 of the lowest paths, and a lower one may exist. Moves between sites and conformers are taken to be faster than the step. One calculator jumped between all these structures, which is the likely cause of any warning on its trajectory's energy.", "known_errors": ["Against 15 barriers of small molecules on Ru, Rh, Ir and NiAl, derived from measurements (three are those of functionals that match molecular beams, one of them RPBE), the mean absolute error was 0.41 eV (46% of the mean size) in rev-vdW-DF2, 0.50 (55%) in r²SCAN+rVV10, 0.35 (39%) in optB88-vdW and 0.16 (18%) in RPBE. On average rev-vdW-DF2 put the 7 from the gas 0.56 eV (77%) too low, the 5 splittings on the surface 0.29 eV (31%) too low and the 3 recombinations 0.28 eV (22%) too high. In rev-vdW-DF2, 29 differences between them of over 0.2 eV (0.87 on average) were 58% off, and 86% had the right sign. So rev-vdW-DF2 missed our pass mark (0.2 eV and 25%, with differences under 50% off and 85% right in sign). RPBE met it. Trends between faces are barely tested. No measured case had a halogen, a precursor or a large ligand, or was on Mo or a silicide.", "In all 26 whole reactions that were checked against tabulated enthalpies (of metal halides, carbonyls and RuO₄), all four methods put the way from the gaseous precursor to the film too far uphill, by a mean 1.6 to 1.9 eV a molecule (47% to 57% of the mean size). Their spread doesn't show this error, and how it's shared among the steps is unknown.", "A random 162 steps were searched again on PET-MAD alone, about three times as hard and from another seed. In rev-vdW-DF2 its top was over 0.1 eV lower (about 14% of a typical barrier) in 24, and that much higher in 11. Only 10 of the lower ones were converged saddles that lead to the products, and those were at most 0.5 eV lower.", "As a test of the program alone, VASP made r²SCAN+rVV10 single points on the same structures for 1099 steps of smaller fragments without spin. Its barriers differed from our DFT code's by a mean 0.004 eV (0.6% of their mean size), and by at most 0.03."], "outcome": "The top is a saddle that was converged on DFT's forces, with a negative curvature along its mode. DFT relaxations from its two sides gave the structures before and after it. Those could stop at 0.05 eV/Å, so either may be a shelf and no true minimum.", "top_above_the_reactants_eV": {"rev-vdW-DF2": 2.59, "r²SCAN+rVV10": 2.75, "optB88-vdW": 2.64, "RPBE": 2.62, "range": "0.16 eV, 6% of their mean size (0.16 eV without RPBE)"}, "reaction_energy_eV": {"rev-vdW-DF2": 2.32, "r²SCAN+rVV10": 2.46, "optB88-vdW": 2.37, "RPBE": 2.38, "range": "0.14 eV, 6% of their mean size (0.14 eV without RPBE)", "signs": "agree"}, "rates": {"about": "By transition-state theory, at kT/h over the highest in free energy of the top and the two sides, with no tunnelling, diffusion or count of equivalent paths. Where two fragments meet, a constant is per site, and is to be multiplied by both coverages. The adsorbate's atoms vibrate harmonically on a rigid slab, with imaginary modes and those under 50 cm⁻¹ raised to that, which understates the entropy of what is loosely bound.", "°C": [200, 300, 400], "forward": {"rev-vdW-DF2_zero_point_change_to_the_top_eV": 0.04, "rev-vdW-DF2_prefactor_over_the_top_at_300_°C_per_s": "5.3e+12", "log10_rate_constant_per_s": {"rev-vdW-DF2": [-15.3, -10.4, -6.9], "r²SCAN+rVV10": [-17.0, -11.8, -8.1], "optB88-vdW": [-15.9, -10.9, -7.3], "RPBE": [-15.7, -10.7, -7.2], "range": [1.7, 1.4, 1.2], "range_without_RPBE": [1.7, 1.4, 1.2]}}, "backward": {"rev-vdW-DF2_zero_point_change_to_the_top_eV": -0.01, "rev-vdW-DF2_prefactor_over_the_top_at_300_°C_per_s": "6.9e+12", "log10_rate_constant_per_s": {"rev-vdW-DF2": [10.0, 10.5, 10.9], "r²SCAN+rVV10": [9.9, 10.4, 10.8], "optB88-vdW": [10.0, 10.5, 10.9], "RPBE": [10.4, 10.8, 11.1], "range": [0.5, 0.4, 0.3], "range_without_RPBE": [0.1, 0.1, 0.1]}}}, "in_rev-vdW-DF2": {"apart": {"HfF*": "Hf to 4 Hf and 2 Si", "H*": "H to 2 Hf", "Hf*": "Hf to 4 Hf and 2 Si", "HF*": "F to 1 Hf"}, "along_the_path": {"before": {"eV_against_the_top_on_the_structures_mesh": -2.81, "parting_Hf1–F2_Å": 1.92, "forming_F2–H3_Å": 3.17, "bonded": "Hf to 4 Hf and 2 Si; H to 1 Hf"}, "top": {"eV_against_the_top_on_the_structures_mesh": 0.0, "parting_Hf1–F2_Å": 2.95, "forming_F2–H3_Å": 0.99, "bonded": "Hf to 4 Hf and 2 Si; F to 1 Hf"}, "after": {"eV_against_the_top_on_the_structures_mesh": -0.01, "parting_Hf1–F2_Å": 3.21, "forming_F2–H3_Å": 0.98, "bonded": "Hf to 4 Hf and 2 Si; F to 1 Hf"}}, "at_the_top": {"bonds_to_the_slab_Å": {"Hf1–Si(s)": [2.48, 2.8], "Hf1–Hf(s)": [3.07, 3.08, 3.17, 3.66], "F2–Hf(s)": [2.71]}, "own_bonds_Å": {"F2–H3": 0.99}, "bader_charge_e": 0.38, "bader_charges_e": {"Hf1": 0.55, "F2": -0.77, "H3": 0.6}, "work_function_eV": {"clean": 4.4, "with_it": 3.86}, "d_band_centre_of_the_bonded_atoms_when_clean_eV": 1.42, "largest_move_of_a_slab_atom_Å": 0.44, "wavenumbers_cm-1": "47i 55 66 83 125 146 381 648 2862", "structure_Å": "Hf1 0.00 0.00 1.31; F2 1.09 -2.58 2.23; H3 0.30 -2.90 1.73; Si(s) -0.32 -0.09 -1.15; Hf(s) -2.96 -0.03 -0.83; Hf(s) 2.08 1.10 -0.81; Hf(s) -0.83 2.42 -0.39; Hf(s) 1.51 -2.07 -0.39; Si(s) -1.23 -2.17 0.05"}}, "notes_on_the_results": {"doubts": ["The minimum just before the top, with the reactants side by side, lies 0.25 eV below them apart, so the barrier from there is that much higher."]}, "run_times": ["a search for a fragment's poses with the learned potential PET-MAD (50 atoms): 78 s on 16 vCPUs (AMD EPYC).", "a search for a step's saddles with the learned potential PET-MAD (51 atoms): 1,530 s on 16 vCPUs (Intel Xeon).", "rev-vdW-DF2 search for a saddle and its ends in our DFT code, with the learned potential PET-MAD choosing the steps (51 atoms): 3,898 s on 16 vCPUs (Intel Xeon).", "rev-vdW-DF2 relaxation of a slab in our DFT code (48 atoms): 69 s on 16 vCPUs (Intel Xeon).", "rev-vdW-DF2 single point on a slab in our DFT code, with a search for lower electronic states, 3 runs (48 to 51 atoms): 25 to 248 s each on 16 vCPUs (AMD EPYC, Intel Xeon).", "r²SCAN+rVV10 single point on a slab in our DFT code, with a search for lower electronic states, 2 runs (48 to 51 atoms): 90 to 115 s each on 16 vCPUs (AMD EPYC).", "optB88-vdW single point on a slab in our DFT code, with a search for lower electronic states, 2 runs (48 to 51 atoms): 50 to 128 s each on 16 vCPUs (AMD EPYC, Intel Xeon).", "RPBE single point on a slab in our DFT code, with a search for lower electronic states, 2 runs (48 to 51 atoms): 24 to 73 s each on 16 vCPUs (AMD EPYC, Intel Xeon).", "searches for saddles and their ends with a learned potential, and not DFT (51 atoms): 34 s on one shared H100.", "rev-vdW-DF2 force constants of an adsorbate by finite differences in our DFT code (51 atoms): 462 s on 16 vCPUs (Intel Xeon)."]}